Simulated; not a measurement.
{"formula": "Ru2ZrSi", "space_group": "Cmcm", "property": "optical response and colour of a metal", "method": {"name": "r²SCAN", "program": "dft", "known_error": "In our tests on 21 metals, its reflectance near 633 nm missed the measured one by 4 percentage points in the median, but by 19 to 28 in copper, TiN and AuAl₂, and in an earlier test by 38 in VN."}, "notes": ["The spectrum is that of independent particles, without local fields or spin–orbit coupling. The free electrons' damping isn't calculated, but taken as 0.1 eV. The transitions between bands are smeared by 0.1 eV, and their lifetimes, which would smooth peaks and dips, are left out.", "A reflectance is a flat surface's at normal incidence, and the colour is that of its mirror reflection in daylight. They and ε are means over polarisations. The film is free-standing and has that mean ε, and the sunlight is AM1.5G. The sphere is far smaller than the wavelength, and a value for a range is a mean over photon energy.", "The lowest plasmon is taken as the first energy at which ε₁ rises through zero with an ε₂ under 2, or under 5 if that zero is sharp. The strongest peak of energy loss can lie far higher. Over 8 eV ε₁ often grazes zero, so the plasmon can be many eV wide, and another zero could have counted. Its energy hasn't been tested against measurement."], "structure": {"cell": {"a": 3.181, "b": 10.338, "c": 7.353}, "sites": [["Ru", "8f", 0, 0.1386, 0.0411], ["Zr", "4c", 0, 0.4575, 0.25], ["Si", "4c", 0, 0.735, 0.25]], "relaxed_in": "r²SCAN", "starting_structure": "a calculated one from the Alexandria database"}, "values": {"unscreened_plasma_energy_of_free_electrons_eV": 3.06, "polarisation_of_plasmon_and_onset": "none, as they are those of the mean ε", "lowest_plasmon_eV": 21.33, "interband_onset_eV": null, "reflectance_percent": {"450 nm": 53, "550 nm": 53, "633 nm": 55, "650 nm": 55}, "permittivity_at_633_nm": {"ε1": 13, "ε2": 28}, "interband_ε2": {"0.5 eV": 29, "0.75 eV": 20, "1 eV": 23, "1.25 eV": 25, "1.5 eV": 23, "2 eV": 28, "3 eV": 19, "5 eV": 12}, "colour_CIELAB": {"L*": 78, "a*": 1, "b*": 1, "C*": 1}, "sunlight_absorbed_by_an_opaque_piece_percent": 47, "daylight_through_a_10_nm_film_percent": 17, "width_of_hyperbolic_range_eV": 0.0, "absorption_of_a_small_sphere_in_water_um2_per_um3": {"400 to 700 nm": 9.8, "700 to 1350 nm": 3.3}, "mean_interband_ε2_from_800_to_2500_nm": 24}, "ground_state": {"method": "r²SCAN", "program": "dft", "energy_above_hull_meV_per_atom": 63, "magnetic_order": "none"}, "notes_on_the_results": {"notes": ["The free electrons' plasma energy is 3.06 eV (3.1 along a, 3.0 along b and 3.1 along c). The mean ε₁ first rises through zero at 0.58 eV, but with an ε₂ of 30 that is too damped to count as a plasmon. The lowest zero that is sharp, or has little loss, is the plasmon at 21.33 eV.", "Up to 8 eV, the mean ε₂ of the transitions between bands has a local peak of 28 at 2.0 eV. It is already over 1 at 0.3 eV, the lowest energy that is looked at, so no onset is given. A clear window, in which it stays under 1 just above the plasmon, is looked for only where the plasmon lies under 5 eV.", "At 633 nm, depending on the polarisation, it reflects 55% along a, 51% along b and 59% along c, a contrast of 8 points.", "The absorption of a small sphere of it in water has no strong, clear peak between 0.5 and 5 eV, but rises to 43 μm² per μm³ by 5 eV. The sphere's plasmon needs ε₁ near −3.5 and a small ε₂.", "From 3.03 eV to 3.70 eV, ε₁ is negative for one polarisation and positive for another, and that is the widest of several such stretches. But to count as hyperbolic it has to be larger in size than ε₂ in both, and no such range is 0.05 eV wide. Within that stretch it comes nearest at 3.20 eV, where ε is 5.5 + 14i along a, −1.1 + 19i along b and 5.0 + 18i along c.", "The remaining notes are on the crystal's structure and ground state.", "The crystal lies 63 meV per atom above another structure of this formula, one from the Materials Project in space group Fm-3m."]}, "run_times": {"this_property": ["r²SCAN single point with independent-particle optics (8 atoms, 540 k-points, 270-point k-mesh for the optics, 117 bands, k·p interpolation between the k-points): 2.2 min on 4 vCPUs (Intel Xeon)."]}}